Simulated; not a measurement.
{"material": "amorphous Y₀.₆Nb₀.₄O₁.₁₆N₀.₅ on GaN", "family": "amorphous insulators on GaN and silicon carbide", "design": {"channel": "GaN", "host": "Y", "guest": "Nb", "share": 0.4, "nitrogen": 0.3}, "what": "one periodic stack of amorphous Y₀.₆Nb₀.₄O₁.₁₆N₀.₅ and GaN(0001), with two interfaces", "formula": "Ga120Nb16Y24H18N142O52", "method": "Quenched from the melt with the learned potential PET-MAD, and partly relaxed in r²SCAN with the channel's inner planes held. The barriers use this stack's line-up, HSE06 edges for the channel, and dielectric-dependent PBE0 edges for the vibrating glass. The channel is two mirrored halves, whose backs are capped with hydrogen and face each other across a gap.", "check_against_measurements": {"summary": "Barriers for holes were compared with 18 photoemission values from three groups, mostly of simple oxides on GaN. A change of insulator within one group's values was 0.63 eV off, against 1.03 eV for predicting no change, but among the metal oxides alone it was hardly better than predicting no change. Barriers for electrons failed the same check (1.6 eV off, no better than no change), and oxynitrides, the interface's own dipole and the other properties are unchecked.", "properties": {"barrier for holes": {"bar": "missed, with an error in a change of 0.63 eV, where 0.5 was allowed and predicting no change gives 1.03", "least_change_taken_as_resolved": "0.65 eV"}}, "failed": {"barrier for electrons": "an error in a change of 1.63 eV, against a bar of 0.50 and 1.60 for predicting no change"}}, "known_limit": "Against 12 measured cases on GaN and SiC, ten of this method's conduction edges were within about 0.8 eV, as often high as low. MgO's was about 3 eV too low, and that of an oxide of Al and Ti 1.5 eV too high. So a change in the barrier for electrons between insulators was no better than predicting none.", "caveats": ["By our own rule, a cell is partly crystallised if its cations' strongest Bragg peak is over half a perfect crystal's. Glassy ones have 0.15 to 0.4 of it, and some lie between.", "The hybrid's gaps of these glasses can miss those of real films by about 2 eV either way. Silica's is 9.9 eV against a measured 8.9 (Afanas'ev and Stesmans, 2000), and MgO's barriers on GaN are 2.3 eV for holes and 0.1 for electrons, against a measured 1.2 and 2.8 (Supardan and colleagues, 2019)."], "quench_ps": 13.8, "partly_crystallised": false, "strongest_bragg_peak_of_the_cations": 0.292, "barriers_ev": {"electrons": 0.766, "holes": 0.138}, "r2scan_gap_at_one_k_point_ev": 1.858, "largest_force_left_ev_angstrom": 0.122, "structure_from_learned_potential": {"lattice_angstrom": [[9.567, 5.524, 0.0], [-9.567, 5.524, 0.0], [0.0, 0.0, 45.569]], "sites_fractional": [["Ga", 0.9918, 0.4959, 0.6173], ["Ga", 0.1642, 0.8336, 0.6167], ["Ga", 0.9966, 0.9999, 0.612], ["Ga", 0.1647, 0.3346, 0.6157], ["Ga", 0.3311, 0.6687, 0.614], ["Ga", 0.3313, 0.1688, 0.6151], ["Ga", 0.5028, 0.5029, 0.6183], ["Ga", 0.6658, 0.8341, 0.6146], ["Ga", 0.4975, 0.9999, 0.6164], ["Ga", 0.6626, 0.3368, 0.617], ["Ga", 0.8332, 0.6706, 0.6146], ["Ga", 0.827, 0.1646, 0.6144], ["N", 0.1598, 0.6635, 0.6028], ["N", 0.3308, 1.0, 0.6021], ["N", 0.1647, 0.169, 0.6012], ["N", 0.3344, 0.5011, 0.6028], ["N", 0.4983, 0.8343, 0.6009], ["N", 0.4991, 0.3366, 0.602], ["N", 0.6647, 0.6671, 0.6017], ["N", 0.8289, 0.0003, 0.6004], ["N", 0.6612, 0.1691, 0.602], ["N", 0.8306, 0.501, 0.6023], ["N", 1.0, 0.8338, 0.6004], ["N", 0.9972, 0.3333, 0.602], ["Ga", 0.1651, 0.6661, 0.5591], ["Ga", 0.3331, 0.9997, 0.5591], ["Ga", 0.1671, 0.1675, 0.5583], ["Ga", 0.3343, 0.5, 0.5592], ["Ga", 0.5, 0.834, 0.5584], ["Ga", 0.5005, 0.3342, 0.5591], ["Ga", 0.6659, 0.6662, 0.5588], ["Ga", 0.8322, 0.9999, 0.5579], ["Ga", 0.6653, 0.1671, 0.559], ["Ga", 0.833, 0.4997, 0.559], ["Ga", 0.0004, 0.8329, 0.5581], ["Ga", 0.0, 0.3338, 0.5589], ["N", 0.0, 0.5, 0.5447], ["N", 0.1667, 0.8333, 0.5447], ["N", 0.0, 0.0, 0.5447], ["N", 0.1667, 0.3333, 0.5447], ["N", 0.3333, 0.6667, 0.5447], ["N", 0.3333, 0.1667, 0.5447], ["N", 0.5, 0.5, 0.5447], ["N", 0.6667, 0.8333, 0.5447], ["N", 0.5, 0.0, 0.5447], ["N", 0.6667, 0.3333, 0.5447], ["N", 0.8333, 0.6667, 0.5447], ["N", 0.8333, 0.1667, 0.5447], ["Ga", 0.0, 0.5, 0.5017], ["Ga", 0.1667, 0.8333, 0.5017], ["Ga", 0.0, 0.0, 0.5017], ["Ga", 0.1667, 0.3333, 0.5017], ["Ga", 0.3333, 0.6667, 0.5017], ["Ga", 0.3333, 0.1667, 0.5017], ["Ga", 0.5, 0.5, 0.5017], ["Ga", 0.6667, 0.8333, 0.5017], ["Ga", 0.5, 0.0, 0.5017], ["Ga", 0.6667, 0.3333, 0.5017], ["Ga", 0.8333, 0.6667, 0.5017], ["Ga", 0.8333, 0.1667, 0.5017], ["N", 0.1667, 0.6667, 0.4877], ["N", 0.3333, 1.0, 0.4877], ["N", 0.1667, 0.1667, 0.4877], ["N", 0.3333, 0.5, 0.4877], ["N", 0.5, 0.8333, 0.4877], ["N", 0.5, 0.3333, 0.4877], ["N", 0.6667, 0.6667, 0.4877], ["N", 0.8333, 1.0, 0.4877], ["N", 0.6667, 0.1667, 0.4877], ["N", 0.8333, 0.5, 0.4877], ["N", 0.0, 0.8333, 0.4877], ["N", 1.0, 0.3333, 0.4877], ["Ga", 0.1667, 0.6667, 0.4447], ["Ga", 0.3333, 1.0, 0.4447], ["Ga", 0.1667, 0.1667, 0.4447], ["Ga", 0.3333, 0.5, 0.4447], ["Ga", 0.5, 0.8333, 0.4447], ["Ga", 0.5, 0.3333, 0.4447], ["Ga", 0.6667, 0.6667, 0.4447], ["Ga", 0.8333, 1.0, 0.4447], ["Ga", 0.6667, 0.1667, 0.4447], ["Ga", 0.8333, 0.5, 0.4447], ["Ga", 0.0, 0.8333, 0.4447], ["Ga", 1.0, 0.3333, 0.4447], ["N", 0.0, 0.5, 0.4307], ["N", 0.1667, 0.8333, 0.4307], ["N", 0.0, 0.0, 0.4307], ["N", 0.1667, 0.3333, 0.4307], ["N", 0.3333, 0.6667, 0.4307], ["N", 0.3333, 0.1667, 0.4307], ["N", 0.5, 0.5, 0.4307], ["N", 0.6667, 0.8333, 0.4307], ["N", 0.5, 0.0, 0.4307], ["N", 0.6667, 0.3333, 0.4307], ["N", 0.8333, 0.6667, 0.4307], ["N", 0.8333, 0.1667, 0.4307], ["Ga", 0.0, 0.5, 0.3877], ["Ga", 0.1667, 0.8333, 0.3877], ["Ga", 0.0, 0.0, 0.3877], ["Ga", 0.1667, 0.3333, 0.3877], ["Ga", 0.3333, 0.6667, 0.3877], ["Ga", 0.3333, 0.1667, 0.3877], ["Ga", 0.5, 0.5, 0.3877], ["Ga", 0.6667, 0.8333, 0.3877], ["Ga", 0.5, 0.0, 0.3877], ["Ga", 0.6667, 0.3333, 0.3877], ["Ga", 0.8333, 0.6667, 0.3877], ["Ga", 0.8333, 0.1667, 0.3877], ["N", 0.1667, 0.6667, 0.3737], ["N", 0.3333, 1.0, 0.3737], ["N", 0.1667, 0.1667, 0.3737], ["N", 0.3333, 0.5, 0.3737], ["N", 0.5, 0.8333, 0.3737], ["N", 0.5, 0.3333, 0.3737], ["N", 0.6667, 0.6667, 0.3737], ["N", 0.8333, 1.0, 0.3737], ["N", 0.6667, 0.1667, 0.3737], ["N", 0.8333, 0.5, 0.3737], ["N", 0.0, 0.8333, 0.3737], ["N", 1.0, 0.3333, 0.3737], ["H", 0.3333, 1.0, 0.3513], ["H", 0.1667, 0.1667, 0.3513], ["H", 0.3333, 0.5, 0.3513], ["H", 0.5, 0.8333, 0.3513], ["H", 0.6667, 0.6667, 0.3513], ["H", 0.6667, 0.1667, 0.3513], ["H", 0.8333, 0.5, 0.3513], ["H", 0.0, 0.8333, 0.3513], ["H", 1.0, 0.3333, 0.3513], ["Ga", 0.9944, 0.4971, 0.0015], ["Ga", 0.1666, 0.8418, 0.009], ["Ga", 0.9969, 0.0093, 0.0], ["Ga", 0.1682, 0.3391, 0.9961], ["Ga", 0.3294, 0.6757, 1.0], ["Ga", 0.3332, 0.1733, 0.0002], ["Ga", 0.5077, 0.5027, 0.9997], ["Ga", 0.6615, 0.8289, 0.9981], ["Ga", 0.5043, 0.0005, 0.9989], ["Ga", 0.6636, 0.3327, 0.0], ["Ga", 0.8409, 0.67, 0.9983], ["Ga", 0.8329, 0.1703, 0.0001], ["N", 0.1601, 0.6693, 0.0147], ["N", 0.3378, 0.0053, 0.0142], ["N", 0.166, 0.173, 0.0139], ["N", 0.3358, 0.507, 0.0117], ["N", 0.4984, 0.8343, 0.0141], ["N", 0.4989, 0.3354, 0.0152], ["N", 0.6739, 0.6702, 0.0135], ["N", 0.8266, 0.0001, 0.0135], ["N", 0.6668, 0.1677, 0.0143], ["N", 0.8308, 0.5003, 0.0144], ["N", 0.9994, 0.8419, 0.0148], ["N", 0.0025, 0.3346, 0.0138], ["Ga", 0.1661, 0.6651, 0.0583], ["Ga", 0.3369, 0.0033, 0.0579], ["Ga", 0.1667, 0.168, 0.0566], ["Ga", 0.3335, 0.4999, 0.0558], ["Ga", 0.5006, 0.8338, 0.0568], ["Ga", 0.5004, 0.3341, 0.0573], ["Ga", 0.6676, 0.6674, 0.0564], ["Ga", 0.8317, 0.9997, 0.0565], ["Ga", 0.6671, 0.167, 0.0569], ["Ga", 0.8323, 0.5, 0.057], ["Ga", 0.9972, 0.834, 0.0581], ["Ga", 0.0009, 0.3326, 0.0568], ["N", 0.0, 0.5, 0.071], ["N", 0.1667, 0.8333, 0.071], ["N", 0.0, 0.0, 0.071], ["N", 0.1667, 0.3333, 0.071], ["N", 0.3333, 0.6667, 0.071], ["N", 0.3333, 0.1667, 0.071], ["N", 0.5, 0.5, 0.071], ["N", 0.6667, 0.8333, 0.071], ["N", 0.5, 0.0, 0.071], ["N", 0.6667, 0.3333, 0.071], ["N", 0.8333, 0.6667, 0.071], ["N", 0.8333, 0.1667, 0.071], ["Ga", 0.0, 0.5, 0.114], ["Ga", 0.1667, 0.8333, 0.114], ["Ga", 0.0, 0.0, 0.114], ["Ga", 0.1667, 0.3333, 0.114], ["Ga", 0.3333, 0.6667, 0.114], ["Ga", 0.3333, 0.1667, 0.114], ["Ga", 0.5, 0.5, 0.114], ["Ga", 0.6667, 0.8333, 0.114], ["Ga", 0.5, 0.0, 0.114], ["Ga", 0.6667, 0.3333, 0.114], ["Ga", 0.8333, 0.6667, 0.114], ["Ga", 0.8333, 0.1667, 0.114], ["N", 0.1667, 0.6667, 0.128], ["N", 0.3333, 1.0, 0.128], ["N", 0.1667, 0.1667, 0.128], ["N", 0.3333, 0.5, 0.128], ["N", 0.5, 0.8333, 0.128], ["N", 0.5, 0.3333, 0.128], ["N", 0.6667, 0.6667, 0.128], ["N", 0.8333, 1.0, 0.128], ["N", 0.6667, 0.1667, 0.128], ["N", 0.8333, 0.5, 0.128], ["N", 0.0, 0.8333, 0.128], ["N", 1.0, 0.3333, 0.128], ["Ga", 0.1667, 0.6667, 0.171], ["Ga", 0.3333, 1.0, 0.171], ["Ga", 0.1667, 0.1667, 0.171], ["Ga", 0.3333, 0.5, 0.171], ["Ga", 0.5, 0.8333, 0.171], ["Ga", 0.5, 0.3333, 0.171], ["Ga", 0.6667, 0.6667, 0.171], ["Ga", 0.8333, 1.0, 0.171], ["Ga", 0.6667, 0.1667, 0.171], ["Ga", 0.8333, 0.5, 0.171], ["Ga", 0.0, 0.8333, 0.171], ["Ga", 1.0, 0.3333, 0.171], ["N", 0.0, 0.5, 0.185], ["N", 0.1667, 0.8333, 0.185], ["N", 0.0, 0.0, 0.185], ["N", 0.1667, 0.3333, 0.185], ["N", 0.3333, 0.6667, 0.185], ["N", 0.3333, 0.1667, 0.185], ["N", 0.5, 0.5, 0.185], ["N", 0.6667, 0.8333, 0.185], ["N", 0.5, 0.0, 0.185], ["N", 0.6667, 0.3333, 0.185], ["N", 0.8333, 0.6667, 0.185], ["N", 0.8333, 0.1667, 0.185], ["Ga", 0.0, 0.5, 0.228], ["Ga", 0.1667, 0.8333, 0.228], ["Ga", 0.0, 0.0, 0.228], ["Ga", 0.1667, 0.3333, 0.228], ["Ga", 0.3333, 0.6667, 0.228], ["Ga", 0.3333, 0.1667, 0.228], ["Ga", 0.5, 0.5, 0.228], ["Ga", 0.6667, 0.8333, 0.228], ["Ga", 0.5, 0.0, 0.228], ["Ga", 0.6667, 0.3333, 0.228], ["Ga", 0.8333, 0.6667, 0.228], ["Ga", 0.8333, 0.1667, 0.228], ["N", 0.1667, 0.6667, 0.242], ["N", 0.3333, 1.0, 0.242], ["N", 0.1667, 0.1667, 0.242], ["N", 0.3333, 0.5, 0.242], ["N", 0.5, 0.8333, 0.242], ["N", 0.5, 0.3333, 0.242], ["N", 0.6667, 0.6667, 0.242], ["N", 0.8333, 1.0, 0.242], ["N", 0.6667, 0.1667, 0.242], ["N", 0.8333, 0.5, 0.242], ["N", 0.0, 0.8333, 0.242], ["N", 1.0, 0.3333, 0.242], ["H", 0.3333, 1.0, 0.2644], ["H", 0.1667, 0.1667, 0.2644], ["H", 0.3333, 0.5, 0.2644], ["H", 0.5, 0.8333, 0.2644], ["H", 0.6667, 0.6667, 0.2644], ["H", 0.6667, 0.1667, 0.2644], ["H", 0.8333, 0.5, 0.2644], ["H", 0.0, 0.8333, 0.2644], ["H", 1.0, 0.3333, 0.2644], ["O", 0.2771, 0.1376, 0.7888], ["N", 0.7851, 0.5105, 0.8275], ["O", 0.0332, 0.9041, 0.7596], ["O", 0.9752, 0.9862, 0.6524], ["O", 0.6828, 0.0207, 0.8859], ["N", 0.4431, 0.3183, 0.8375], ["Y", 0.9878, 0.1473, 0.6832], ["Nb", 0.9437, 0.3397, 0.9309], ["N", 0.1507, 0.8436, 0.6585], ["Y", 0.3419, 0.0298, 0.6838], ["O", 0.6488, 0.8263, 0.6557], ["N", 0.9842, 0.0239, 0.9582], ["Nb", 0.9575, 0.8584, 0.9362], ["O", 0.5332, 0.0634, 0.7587], ["N", 0.6412, 0.3181, 0.9592], ["N", 0.3941, 0.2131, 0.7197], ["O", 0.3115, 0.0108, 0.8353], ["Nb", 0.4489, 0.1836, 0.8155], ["O", 0.2735, 0.8037, 0.8897], ["Y", 0.0695, 0.7168, 0.7415], ["Y", 0.7143, 0.5273, 0.7751], ["O", 0.5565, 0.3014, 0.7786], ["O", 0.6951, 0.7384, 0.8493], ["Nb", 0.1711, 0.1694, 0.9396], ["Y", 0.9444, 0.0341, 0.8687], ["Y", 0.2795, 0.3478, 0.8037], ["O", 0.1293, 0.464, 0.7951], ["Y", 0.1702, 0.1286, 0.744], ["N", 0.4898, 0.9748, 0.6581], ["N", 0.492, 0.1744, 0.9006], ["Nb", 0.8353, 0.8474, 0.7463], ["O", 0.5289, 0.5135, 0.9592], ["O", 0.8436, 0.6943, 0.6551], ["O", 0.0885, 0.6771, 0.8339], ["O", 0.9871, 0.6417, 0.8924], ["O", 0.155, 0.2882, 0.7153], ["O", 0.9225, 0.5429, 0.7731], ["O", 0.6935, 0.4291, 0.7279], ["O", 0.3829, 0.5709, 0.7023], ["Y", 0.2994, 0.6684, 0.8096], ["Y", 0.8605, 0.703, 0.8631], ["Nb", 0.0085, 0.8574, 0.676], ["O", 0.8018, 0.7394, 0.7883], ["O", 0.9972, 0.4864, 0.9607], ["O", 0.856, 0.2369, 0.7742], ["Y", 0.3751, 0.5557, 0.9407], ["O", 0.2329, 0.5553, 0.854], ["Nb", 0.9401, 0.2194, 0.8108], ["O", 0.7418, 0.9249, 0.7681], ["N", 0.9101, 0.342, 0.8364], ["O", 0.8366, 0.1876, 0.9581], ["O", 0.1656, 0.3386, 0.6571], ["N", 0.8149, 0.167, 0.656], ["Nb", 0.5553, 0.2429, 0.7374], ["Y", 0.13, 0.9189, 0.8063], ["O", 0.51, 0.0076, 0.9582], ["Y", 0.2677, 0.0247, 0.8835], ["Y", 0.1664, 0.521, 0.6828], ["O", 0.6842, 0.3622, 0.6589], ["Nb", 0.9391, 0.5037, 0.8146], ["N", 0.2427, 0.8168, 0.7791], ["O", 0.2832, 0.8607, 0.7192], ["O", 0.9086, 0.2809, 0.7101], ["N", 0.4421, 0.7359, 0.7677], ["O", 0.8164, 0.3664, 0.9109], ["N", 0.3287, 0.1684, 0.9586], ["Nb", 0.143, 0.6409, 0.874], ["O", 0.3689, 0.4404, 0.7581], ["Y", 0.7001, 0.5098, 0.9344], ["O", 0.6383, 0.816, 0.9583], ["Y", 0.341, 0.3433, 0.6839], ["O", 0.6353, 0.1747, 0.707], ["N", 0.8517, 0.864, 0.9034], ["O", 0.3829, 0.5004, 0.8967], ["Y", 0.6463, 0.788, 0.8068], ["N", 0.1414, 0.9074, 0.9263], ["O", 0.1326, 0.0171, 0.6999], ["Nb", 0.392, 0.8728, 0.7527], ["N", 0.6559, 0.6603, 0.7352], ["O", 0.0787, 0.2124, 0.7785], ["O", 0.6758, 0.5147, 0.8865], ["O", 0.3309, 0.6796, 0.6555], ["N", 0.8797, 0.9917, 0.7194], ["Y", 0.7382, 0.0751, 0.7374], ["N", 0.173, 0.162, 0.8978], ["Y", 0.6824, 0.3294, 0.8703], ["Y", 0.1238, 0.6961, 0.9383], ["O", 0.9173, 0.7324, 0.7112], ["O", 0.498, 0.8504, 0.8309], ["O", 0.5216, 0.501, 0.6592], ["O", 0.9696, 0.4665, 0.6593], ["O", 0.0976, 0.2366, 0.838], ["Y", 0.5176, 0.538, 0.8596], ["N", 0.8047, 0.0393, 0.8275], ["O", 0.2983, 0.6873, 0.9602], ["O", 0.5422, 0.8718, 0.7155], ["O", 0.3371, 0.1842, 0.6552], ["N", 0.6013, 0.163, 0.8345], ["Y", 0.7502, 0.9863, 0.9304], ["O", 0.9569, 0.2145, 0.9035], ["N", 0.1758, 0.3429, 0.953], ["O", 0.1183, 0.5094, 0.9078], ["N", 0.8925, 0.6798, 0.9577], ["Nb", 0.5027, 0.8294, 0.6747], ["Y", 0.0601, 0.3745, 0.7499], ["Nb", 0.797, 0.2932, 0.6777], ["O", 0.125, 0.5672, 0.7256], ["Nb", 0.4645, 0.6142, 0.7399], ["O", 0.0303, 0.9136, 0.8489], ["Y", 0.7029, 0.5649, 0.6889], ["Nb", 0.6355, 0.0195, 0.8466], ["O", 0.4423, 0.571, 0.8159], ["Y", 0.17, 0.36, 0.881], ["Nb", 0.491, 0.1587, 0.9417]]}, "structure_after_r2scan": {"lattice_angstrom": [[9.567, 5.524, 0.0], [-9.567, 5.524, 0.0], [0.0, 0.0, 45.569]], "sites_fractional": [["Ga", 0.9946, 0.4934, 0.6176], ["Ga", 0.1667, 0.831, 0.6164], ["Ga", 0.9991, 0.997, 0.6124], ["Ga", 0.1674, 0.3315, 0.6161], ["Ga", 0.3336, 0.6658, 0.6143], ["Ga", 0.3339, 0.1657, 0.6154], ["Ga", 0.5055, 0.4997, 0.6186], ["Ga", 0.6679, 0.8313, 0.6143], ["Ga", 0.5, 0.9971, 0.6165], ["Ga", 0.6661, 0.3343, 0.6173], ["Ga", 0.8353, 0.6682, 0.6145], ["Ga", 0.8305, 0.1626, 0.6144], ["N", 0.1626, 0.6608, 0.6027], ["N", 0.3335, 0.9977, 0.6019], ["N", 0.1671, 0.1663, 0.6013], ["N", 0.3369, 0.4984, 0.6029], ["N", 0.5003, 0.8315, 0.6008], ["N", 0.5019, 0.3337, 0.6022], ["N", 0.6666, 0.6642, 0.6015], ["N", 0.8318, 0.9978, 0.6004], ["N", 0.6643, 0.1671, 0.602], ["N", 0.8333, 0.4989, 0.6023], ["N", 0.002, 0.8316, 0.6002], ["N", 0.0004, 0.3315, 0.6019], ["Ga", 0.1654, 0.6657, 0.5593], ["Ga", 0.3334, 0.9997, 0.5591], ["Ga", 0.1673, 0.1674, 0.5586], ["Ga", 0.3345, 0.4996, 0.5595], ["Ga", 0.5001, 0.8336, 0.5585], ["Ga", 0.5009, 0.334, 0.5594], ["Ga", 0.666, 0.6657, 0.5589], ["Ga", 0.8327, 0.9998, 0.558], ["Ga", 0.6656, 0.1669, 0.5591], ["Ga", 0.8334, 0.4995, 0.5592], ["Ga", 0.0005, 0.8327, 0.5581], ["Ga", 0.0005, 0.3337, 0.559], ["N", 0.0, 0.5, 0.5447], ["N", 0.1667, 0.8333, 0.5447], ["N", 0.0, 0.0, 0.5447], ["N", 0.1667, 0.3333, 0.5447], ["N", 0.3333, 0.6667, 0.5447], ["N", 0.3333, 0.1667, 0.5447], ["N", 0.5, 0.5, 0.5447], ["N", 0.6667, 0.8333, 0.5447], ["N", 0.5, 0.0, 0.5447], ["N", 0.6667, 0.3333, 0.5447], ["N", 0.8333, 0.6667, 0.5447], ["N", 0.8333, 0.1667, 0.5447], ["Ga", 0.0, 0.5, 0.5017], ["Ga", 0.1667, 0.8333, 0.5017], ["Ga", 0.0, 0.0, 0.5017], ["Ga", 0.1667, 0.3333, 0.5017], ["Ga", 0.3333, 0.6667, 0.5017], ["Ga", 0.3333, 0.1667, 0.5017], ["Ga", 0.5, 0.5, 0.5017], ["Ga", 0.6667, 0.8333, 0.5017], ["Ga", 0.5, 0.0, 0.5017], ["Ga", 0.6667, 0.3333, 0.5017], ["Ga", 0.8333, 0.6667, 0.5017], ["Ga", 0.8333, 0.1667, 0.5017], ["N", 0.1667, 0.6667, 0.4877], ["N", 0.3333, 1.0, 0.4877], ["N", 0.1667, 0.1667, 0.4877], ["N", 0.3333, 0.5, 0.4877], ["N", 0.5, 0.8333, 0.4877], ["N", 0.5, 0.3333, 0.4877], ["N", 0.6667, 0.6667, 0.4877], ["N", 0.8333, 1.0, 0.4877], ["N", 0.6667, 0.1667, 0.4877], ["N", 0.8333, 0.5, 0.4877], ["N", 0.0, 0.8333, 0.4877], ["N", 1.0, 0.3333, 0.4877], ["Ga", 0.1667, 0.6667, 0.4447], ["Ga", 0.3333, 1.0, 0.4447], ["Ga", 0.1667, 0.1667, 0.4447], ["Ga", 0.3333, 0.5, 0.4447], ["Ga", 0.5, 0.8333, 0.4447], ["Ga", 0.5, 0.3333, 0.4447], ["Ga", 0.6667, 0.6667, 0.4447], ["Ga", 0.8333, 1.0, 0.4447], ["Ga", 0.6667, 0.1667, 0.4447], ["Ga", 0.8333, 0.5, 0.4447], ["Ga", 0.0, 0.8333, 0.4447], ["Ga", 1.0, 0.3333, 0.4447], ["N", 0.0, 0.5, 0.4307], ["N", 0.1667, 0.8333, 0.4307], ["N", 0.0, 0.0, 0.4307], ["N", 0.1667, 0.3333, 0.4307], ["N", 0.3333, 0.6667, 0.4307], ["N", 0.3333, 0.1667, 0.4307], ["N", 0.5, 0.5, 0.4307], ["N", 0.6667, 0.8333, 0.4307], ["N", 0.5, 0.0, 0.4307], ["N", 0.6667, 0.3333, 0.4307], ["N", 0.8333, 0.6667, 0.4307], ["N", 0.8333, 0.1667, 0.4307], ["Ga", 0.0, 0.5, 0.3877], ["Ga", 0.1667, 0.8333, 0.3877], ["Ga", 0.0, 0.0, 0.3877], ["Ga", 0.1667, 0.3333, 0.3877], ["Ga", 0.3333, 0.6667, 0.3877], ["Ga", 0.3333, 0.1667, 0.3877], ["Ga", 0.5, 0.5, 0.3877], ["Ga", 0.6667, 0.8333, 0.3877], ["Ga", 0.5, 0.0, 0.3877], ["Ga", 0.6667, 0.3333, 0.3877], ["Ga", 0.8333, 0.6667, 0.3877], ["Ga", 0.8333, 0.1667, 0.3877], ["N", 0.1667, 0.6667, 0.3737], ["N", 0.3333, 1.0, 0.3737], ["N", 0.1667, 0.1667, 0.3737], ["N", 0.3333, 0.5, 0.3737], ["N", 0.5, 0.8333, 0.3737], ["N", 0.5, 0.3333, 0.3737], ["N", 0.6667, 0.6667, 0.3737], ["N", 0.8333, 1.0, 0.3737], ["N", 0.6667, 0.1667, 0.3737], ["N", 0.8333, 0.5, 0.3737], ["N", 0.0, 0.8333, 0.3737], ["N", 1.0, 0.3333, 0.3737], ["H", 0.3333, 1.0, 0.3513], ["H", 0.1667, 0.1667, 0.3513], ["H", 0.3333, 0.5, 0.3513], ["H", 0.5, 0.8333, 0.3513], ["H", 0.6667, 0.6667, 0.3513], ["H", 0.6667, 0.1667, 0.3513], ["H", 0.8333, 0.5, 0.3513], ["H", 0.0, 0.8333, 0.3513], ["H", 1.0, 0.3333, 0.3513], ["Ga", 0.9947, 0.4957, 0.0011], ["Ga", 0.167, 0.8399, 0.008], ["Ga", 0.9972, 0.0068, 0.9997], ["Ga", 0.1678, 0.3369, 0.9961], ["Ga", 0.3311, 0.6741, 0.9996], ["Ga", 0.3338, 0.1721, 0.0], ["Ga", 0.5078, 0.5025, 0.9996], ["Ga", 0.6627, 0.8289, 0.9985], ["Ga", 0.5041, 0.9993, 0.9994], ["Ga", 0.6638, 0.3313, 0.9995], ["Ga", 0.841, 0.6684, 0.9982], ["Ga", 0.8328, 0.1688, 0.0001], ["N", 0.1613, 0.6678, 0.0144], ["N", 0.3377, 0.0041, 0.0142], ["N", 0.1662, 0.1713, 0.0138], ["N", 0.3357, 0.505, 0.0118], ["N", 0.4989, 0.8333, 0.0143], ["N", 0.4996, 0.3349, 0.015], ["N", 0.6741, 0.6692, 0.0137], ["N", 0.8283, 0.9999, 0.0137], ["N", 0.6674, 0.1669, 0.0144], ["N", 0.8314, 0.4988, 0.0143], ["N", 0.0001, 0.8404, 0.0147], ["N", 0.0025, 0.3333, 0.0138], ["Ga", 0.1661, 0.6651, 0.0578], ["Ga", 0.3364, 0.0029, 0.0576], ["Ga", 0.1666, 0.168, 0.0564], ["Ga", 0.3336, 0.4998, 0.0556], ["Ga", 0.5005, 0.8336, 0.0567], ["Ga", 0.5004, 0.3341, 0.057], ["Ga", 0.6677, 0.6671, 0.0563], ["Ga", 0.8318, 0.9997, 0.0565], ["Ga", 0.6672, 0.1672, 0.0568], ["Ga", 0.8323, 0.4997, 0.0567], ["Ga", 0.9975, 0.834, 0.0577], ["Ga", 0.0009, 0.3325, 0.0566], ["N", 0.0, 0.5, 0.071], ["N", 0.1667, 0.8333, 0.071], ["N", 0.0, 0.0, 0.071], ["N", 0.1667, 0.3333, 0.071], ["N", 0.3333, 0.6667, 0.071], ["N", 0.3333, 0.1667, 0.071], ["N", 0.5, 0.5, 0.071], ["N", 0.6667, 0.8333, 0.071], ["N", 0.5, 0.0, 0.071], ["N", 0.6667, 0.3333, 0.071], ["N", 0.8333, 0.6667, 0.071], ["N", 0.8333, 0.1667, 0.071], ["Ga", 0.0, 0.5, 0.114], ["Ga", 0.1667, 0.8333, 0.114], ["Ga", 0.0, 0.0, 0.114], ["Ga", 0.1667, 0.3333, 0.114], ["Ga", 0.3333, 0.6667, 0.114], ["Ga", 0.3333, 0.1667, 0.114], ["Ga", 0.5, 0.5, 0.114], ["Ga", 0.6667, 0.8333, 0.114], ["Ga", 0.5, 0.0, 0.114], ["Ga", 0.6667, 0.3333, 0.114], ["Ga", 0.8333, 0.6667, 0.114], ["Ga", 0.8333, 0.1667, 0.114], ["N", 0.1667, 0.6667, 0.128], ["N", 0.3333, 1.0, 0.128], ["N", 0.1667, 0.1667, 0.128], ["N", 0.3333, 0.5, 0.128], ["N", 0.5, 0.8333, 0.128], ["N", 0.5, 0.3333, 0.128], ["N", 0.6667, 0.6667, 0.128], ["N", 0.8333, 1.0, 0.128], ["N", 0.6667, 0.1667, 0.128], ["N", 0.8333, 0.5, 0.128], ["N", 0.0, 0.8333, 0.128], ["N", 1.0, 0.3333, 0.128], ["Ga", 0.1667, 0.6667, 0.171], ["Ga", 0.3333, 1.0, 0.171], ["Ga", 0.1667, 0.1667, 0.171], ["Ga", 0.3333, 0.5, 0.171], ["Ga", 0.5, 0.8333, 0.171], ["Ga", 0.5, 0.3333, 0.171], ["Ga", 0.6667, 0.6667, 0.171], ["Ga", 0.8333, 1.0, 0.171], ["Ga", 0.6667, 0.1667, 0.171], ["Ga", 0.8333, 0.5, 0.171], ["Ga", 0.0, 0.8333, 0.171], ["Ga", 1.0, 0.3333, 0.171], ["N", 0.0, 0.5, 0.185], ["N", 0.1667, 0.8333, 0.185], ["N", 0.0, 0.0, 0.185], ["N", 0.1667, 0.3333, 0.185], ["N", 0.3333, 0.6667, 0.185], ["N", 0.3333, 0.1667, 0.185], ["N", 0.5, 0.5, 0.185], ["N", 0.6667, 0.8333, 0.185], ["N", 0.5, 0.0, 0.185], ["N", 0.6667, 0.3333, 0.185], ["N", 0.8333, 0.6667, 0.185], ["N", 0.8333, 0.1667, 0.185], ["Ga", 0.0, 0.5, 0.228], ["Ga", 0.1667, 0.8333, 0.228], ["Ga", 0.0, 0.0, 0.228], ["Ga", 0.1667, 0.3333, 0.228], ["Ga", 0.3333, 0.6667, 0.228], ["Ga", 0.3333, 0.1667, 0.228], ["Ga", 0.5, 0.5, 0.228], ["Ga", 0.6667, 0.8333, 0.228], ["Ga", 0.5, 0.0, 0.228], ["Ga", 0.6667, 0.3333, 0.228], ["Ga", 0.8333, 0.6667, 0.228], ["Ga", 0.8333, 0.1667, 0.228], ["N", 0.1667, 0.6667, 0.242], ["N", 0.3333, 1.0, 0.242], ["N", 0.1667, 0.1667, 0.242], ["N", 0.3333, 0.5, 0.242], ["N", 0.5, 0.8333, 0.242], ["N", 0.5, 0.3333, 0.242], ["N", 0.6667, 0.6667, 0.242], ["N", 0.8333, 1.0, 0.242], ["N", 0.6667, 0.1667, 0.242], ["N", 0.8333, 0.5, 0.242], ["N", 0.0, 0.8333, 0.242], ["N", 1.0, 0.3333, 0.242], ["H", 0.3333, 1.0, 0.2644], ["H", 0.1667, 0.1667, 0.2644], ["H", 0.3333, 0.5, 0.2644], ["H", 0.5, 0.8333, 0.2644], ["H", 0.6667, 0.6667, 0.2644], ["H", 0.6667, 0.1667, 0.2644], ["H", 0.8333, 0.5, 0.2644], ["H", 0.0, 0.8333, 0.2644], ["H", 1.0, 0.3333, 0.2644], ["O", 0.2833, 0.1236, 0.7892], ["N", 0.7945, 0.5032, 0.8282], ["O", 0.0382, 0.891, 0.7598], ["O", 0.9828, 0.9802, 0.6527], ["O", 0.6896, 0.0059, 0.8856], ["N", 0.4501, 0.3075, 0.8373], ["Y", 0.9936, 0.1382, 0.6839], ["Nb", 0.9519, 0.3326, 0.9315], ["N", 0.1533, 0.833, 0.6579], ["Y", 0.3445, 0.0181, 0.684], ["O", 0.6526, 0.8208, 0.655], ["N", 0.9882, 0.0183, 0.9579], ["Nb", 0.9652, 0.8527, 0.9362], ["O", 0.5392, 0.049, 0.7581], ["N", 0.6446, 0.3184, 0.9588], ["N", 0.4011, 0.2004, 0.7196], ["O", 0.3169, 0.9992, 0.836], ["Nb", 0.4553, 0.1709, 0.816], ["O", 0.2815, 0.7983, 0.8894], ["Y", 0.0757, 0.7058, 0.7414], ["Y", 0.7182, 0.5137, 0.7752], ["O", 0.5649, 0.2857, 0.7789], ["O", 0.6995, 0.7287, 0.8496], ["Nb", 0.1723, 0.1646, 0.9393], ["Y", 0.9494, 0.0231, 0.8686], ["Y", 0.2884, 0.3355, 0.8035], ["O", 0.1385, 0.4518, 0.7947], ["Y", 0.1768, 0.1145, 0.7448], ["N", 0.4936, 0.9682, 0.6577], ["N", 0.4983, 0.1698, 0.9012], ["Nb", 0.8414, 0.8358, 0.7465], ["O", 0.5279, 0.513, 0.9593], ["O", 0.8455, 0.6882, 0.6548], ["O", 0.0998, 0.6715, 0.833], ["O", 0.9951, 0.633, 0.8916], ["O", 0.1617, 0.2738, 0.7161], ["O", 0.9287, 0.5347, 0.7732], ["O", 0.7004, 0.4167, 0.7278], ["O", 0.383, 0.5548, 0.7031], ["Y", 0.3065, 0.6574, 0.809], ["Y", 0.8655, 0.6946, 0.8635], ["Nb", 0.0131, 0.8478, 0.6759], ["O", 0.8053, 0.7253, 0.7882], ["O", 1.0, 0.4822, 0.9606], ["O", 0.8643, 0.2256, 0.7742], ["Y", 0.371, 0.5471, 0.9394], ["O", 0.2417, 0.5485, 0.854], ["Nb", 0.9487, 0.2107, 0.811], ["O", 0.7503, 0.9143, 0.7683], ["N", 0.921, 0.3351, 0.8366], ["O", 0.8394, 0.1813, 0.9585], ["O", 0.1713, 0.3315, 0.6574], ["N", 0.8237, 0.1603, 0.6558], ["Nb", 0.5622, 0.2301, 0.7375], ["Y", 0.1371, 0.9047, 0.8069], ["O", 0.5063, 0.0044, 0.959], ["Y", 0.2755, 0.0187, 0.8838], ["Y", 0.1708, 0.5128, 0.683], ["O", 0.6918, 0.3549, 0.6589], ["Nb", 0.9461, 0.4961, 0.8148], ["N", 0.2503, 0.8063, 0.7784], ["O", 0.2889, 0.8441, 0.7179], ["O", 0.9177, 0.2732, 0.7097], ["N", 0.4479, 0.722, 0.7668], ["O", 0.8267, 0.3568, 0.9105], ["N", 0.3303, 0.1674, 0.9586], ["Nb", 0.1525, 0.6362, 0.8732], ["O", 0.3885, 0.4287, 0.759], ["Y", 0.6975, 0.5085, 0.9341], ["O", 0.6446, 0.818, 0.9589], ["Y", 0.3463, 0.3335, 0.6846], ["O", 0.6442, 0.1642, 0.7069], ["N", 0.8573, 0.8518, 0.9036], ["O", 0.3847, 0.4846, 0.8965], ["Y", 0.6529, 0.7766, 0.8068], ["N", 0.1495, 0.8998, 0.9271], ["O", 0.1378, 0.0016, 0.7006], ["Nb", 0.3976, 0.8583, 0.7518], ["N", 0.6646, 0.6507, 0.7345], ["O", 0.0874, 0.2014, 0.7784], ["O", 0.6811, 0.5059, 0.8862], ["O", 0.3364, 0.6713, 0.6556], ["N", 0.8854, 0.9796, 0.7193], ["Y", 0.7449, 0.0629, 0.7379], ["N", 0.175, 0.1525, 0.898], ["Y", 0.6924, 0.3223, 0.8701], ["Y", 0.1281, 0.6876, 0.9371], ["O", 0.924, 0.7187, 0.7104], ["O", 0.5049, 0.8413, 0.8297], ["O", 0.5263, 0.4919, 0.6591], ["O", 0.9756, 0.4603, 0.659], ["O", 0.1047, 0.2265, 0.838], ["Y", 0.5222, 0.5264, 0.8596], ["N", 0.8113, 0.0293, 0.8273], ["O", 0.3016, 0.6816, 0.9599], ["O", 0.5508, 0.8647, 0.7147], ["O", 0.3391, 0.174, 0.6553], ["N", 0.6075, 0.1523, 0.8352], ["Y", 0.7609, 0.9816, 0.9301], ["O", 0.9623, 0.2039, 0.9042], ["N", 0.1715, 0.3362, 0.9532], ["O", 0.1271, 0.5025, 0.9077], ["N", 0.8919, 0.6754, 0.9579], ["Nb", 0.5075, 0.8237, 0.6744], ["Y", 0.0665, 0.3622, 0.75], ["Nb", 0.8028, 0.2832, 0.678], ["O", 0.1278, 0.554, 0.7259], ["Nb", 0.4723, 0.5998, 0.7399], ["O", 0.0357, 0.9043, 0.849], ["Y", 0.7099, 0.5538, 0.6888], ["Nb", 0.6423, 0.0078, 0.8464], ["O", 0.4495, 0.5597, 0.8157], ["Y", 0.1709, 0.351, 0.8802], ["Nb", 0.4936, 0.1568, 0.942]]}, "definitions": "The barrier for holes is the channel's valence edge less the insulator's, and that for electrons is the insulator's conduction edge less the channel's. By our own rule, the glass's valence edge passes over one filled level for every 20 anions, which in oxides usually puts it 0.2 to 0.7 eV under the highest, and with nitrogen can put it further. Its conduction edge passes over up to as many empty levels that are spread over fewer than ten atoms.", "run_times": ["r²SCAN and HSE06 on the channel's crystal (4 atoms): 11 s on 16 vCPUs (Intel Xeon).", "melt, quench and vibrations of the glass with PET-MAD, 6 runs (106 atoms): 1,191 to 1,724 s each on 4 vCPUs (Intel Xeon).", "r²SCAN relaxation of the glass in the DFT code, 6 runs (106 atoms): 295 to 851 s each on 16 vCPUs (AMD EPYC, Intel Xeon).", "levels of the glass in the DFT code, once with HSE06 and twice with dielectric-dependent PBE0, 6 runs (106 atoms): 258 to 482 s each on 16 vCPUs (AMD EPYC, Intel Xeon).", "melt and quench of the insulator on the channel with PET-MAD, 10 runs (282 atoms): 883 to 2,421 s each on 16 vCPUs (AMD EPYC, Intel Xeon).", "r²SCAN relaxation of the stack in the DFT code, 10 runs (372 atoms): 315 to 1,817 s each on 16 vCPUs (AMD EPYC, Intel Xeon)."]}